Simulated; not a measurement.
{"formula": "AgI", "space_group": "P6_3mc", "property": "relaxed structure and ground state", "method": {"name": "LAK", "program": "VASP 6.6.1", "in_general": "The crystal is relaxed with density functional theory in VASP, a plane-wave PAW code, using LAK, a meta-GGA functional, with spin. DFT starts from a learned potential's guess (PET-MAD or PET-OMat) where that lies near the starting structure, and from the starting structure too where the guess goes far. A few collinear magnetic orders are tried wherever a moment survives, and the relaxation keeps the starting symmetry unless such an order lowers it. All this is at 0 K, for perfectly ordered crystals, without zero-point energy, spin–orbit coupling, a Hubbard U or long-range dispersion forces. VASP gives the energies, forces and stresses, and our own optimiser moves the atoms and the cell, with the stress corrected for the finite cutoff.", "caveats": ["Spin–orbit coupling, which is left out, may narrow this gap. In our tests on 207 iodides, pooled over methods from PBE and r²SCAN to hybrids and G₀W₀, it took 0.2 eV off the gap in the median, and up to 0.5."]}, "values": {"volume_Å3_per_atom": 38.25, "density_g_per_cm3": 5.1, "formation_energy_eV_per_atom": -0.424, "band_gap_eV": 1.95, "least_direct_gap_eV": 1.95, "magnetic_order": "none"}, "structure": {"cell": {"a": 4.752, "c": 7.824}, "sites": [["Ag", "2b", "1/3", "2/3", 0], ["I", "2b", "1/3", "2/3", 0.372]], "relaxed_in": "LAK", "starting_structure": "a measured one from the Crystallography Open Database", "before_relaxation": {"space_group": "P6_3mc", "cell": {"a": 4.59, "c": 7.52}, "sites": [["Ag", "2b", "1/3", "2/3", 0], ["I", "2b", "1/3", "2/3", 0.37]]}}, "measured": ["Measured at an unlisted temperature: a = 4.590 Å and c = 7.520 Å (Helmholz, The Journal of Chemical Physics, 1935; COD 1011025). Cells that old were often given in kX units, and so may be 0.2% too short. The relaxed volume is 11.5% larger. In the measured cell, the relaxed fractional coordinates put every atom within 0.01 Å of its measured place."], "notes_on_the_results": {"notes": ["Relaxed AgI: space group P6_3mc, 4 atoms in the primitive cell, 38.25 Å³ per atom, 5.10 g/cm³", "Neighbours: Ag has 4 I (1 at 2.91 and 3 at 2.92 Å) [AgI₄ tetrahedron]. I has 4 Ag (1 at 2.91 and 3 at 2.92 Å).", "Formation energy: −0.424 eV per atom, from fcc Ag (space group Fm-3m) and solid I₂ (space group Cmce).", "Magnetism: no moments survive from a start with parallel spins.", "Band gap (LAK): 1.95 eV, direct, at Γ. Spin–orbit coupling, which is left out, may narrow this gap. In our tests on 207 iodides, pooled over methods from PBE and r²SCAN to hybrids and G₀W₀, it took 0.2 eV off the gap in the median, and up to 0.5."]}, "run_times": {"this_calculation": ["The learned potential PET-MAD, first guess at the structure, which DFT may not use (4 atoms): 11 s on 4 vCPUs (AMD EPYC).", "VASP, LAK single point (4 atoms, 48 k-points, spin-polarised, light settings): 55 s on 4 vCPUs (AMD EPYC).", "The learned potential PET-OMat, finite-difference Hessian to precondition DFT's relaxation, 2 runs (4 atoms): 8 s each on 4 vCPUs (Intel Xeon).", "VASP, LAK relaxation, 2 runs (4 atoms): 3.5 min (48 k-points, 5 steps) and 4.8 min (196 k-points, 3 steps) on 4 vCPUs (AMD EPYC).", "VASP, LAK single point with band energies (4 atoms, 75 k-points, bands at 63 k-points): 2.7 min on 4 vCPUs (AMD EPYC).", "Together these used 49 vCPU-minutes."]}}